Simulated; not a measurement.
{"formula": "BaNiO3", "space_group": "P6_3/mmc", "property": "surface energy and band edges", "of": {"face": "(2 0 -2 1)", "termination": "half a plane of Ni, with O at 0.73 Å beneath it as cut"}, "method": {"name": "r²SCAN+U (U = 2.4 eV on Ni) on a slab", "program": "dft", "known_error": "In our r²SCAN tests on ten faces, ionisation energies were 0.8 eV too low on average and up to 1.7 (MgO and ZnO), and seven faces' affinities 0.4 eV off on average and up to 1.2; the surface energy is untested. No slab in those tests had a U."}, "notes": ["The slab has no spin, so any moment that Ni would take up at the face is left out.", "The band edges given are the crystal's own.", "The surface stress is rough: in our test on one face of a metal, it went from 0.8 to 1.9 N/m with the mesh and the thickness.", "The cut leaves half of one plane on each side, and a face that ends in a whole plane can have very different values.", "The cut breaks 23.1 Ba–O (2.83 to 3.01 Å) and 8.2 Ni–O (1.87 Å) bonds per nm², for the two new faces together.", "With a U, the d or f electrons at a face may have several states, and no other was sought.", "The slab is bare and stoichiometric. A learned potential (PET-OMat) chose its cut and starting positions, from which r²SCAN+U relaxed it, with its middle held. A reconstruction may have been missed.", "The remaining notes are on the crystal's structure and ground state.", "In a compound of low-spin Fe, Co or Ni without moments, the gap in r²SCAN+U can be too wide as well as too narrow."], "caution": "Some of these results are doubtful; see the notes after them.", "values": {"surface_energy_J_per_m2": 1.44, "ionisation_energy_eV": 5.7, "electron_affinity_eV": 3.75, "work_function_eV": 5.34, "gap_at_face_eV": 0.0, "tensile_surface_stress_averaged_over_directions_N_per_m": 1.1, "outer_atoms_move_out_from_slab_middle_A": {"Ni": -0.39}}, "structure": {"cell": {"a": 5.65, "c": 4.779}, "sites": [["Ba", "2c", "1/3", "2/3", 0.25], ["Ni", "2a", 0, 0, 0], ["O", "6h", 0.8532, 0.7064, 0.25]], "relaxed_in": "r²SCAN+U (U = 2.4 eV on Ni)", "starting_structure": "a measured one from the Crystallography Open Database", "slab": {"atoms": 160, "thickness_A": 17.4, "surface_cell": {"a": 11.1, "b": 11.3, "gamma": 104.7}}}, "ground_state": {"method": "r²SCAN+U", "program": "dft", "energy_above_hull_meV_per_atom": 0, "magnetic_order": "none"}, "notes_on_the_results": {"notes": ["The face has states of its own at the Fermi level. Moments or a larger reconstruction could open a gap and lower the energy.", "A calculation of the band edges in HSE06 failed.", "Another cut of this face, which the learned potential puts about as low or lower, wasn't calculated to the end or failed a check."]}, "run_times": {"this_property": ["The learned potential PET-OMat, first guess at the structure, which DFT may not use (10 atoms): 7 s on 4 vCPUs (AMD EPYC).", "The learned potential PET-OMat, screening and relaxations of candidate slabs, 3 runs (at most 128 atoms): from 86 s (1 face) to 4.4 min (12 faces) on 16 vCPUs, summing to 8.2 min.", "r²SCAN+U relaxation in a fixed cell, 7 runs (cell with vacuum): from 13 s (50 atoms, 12 k-points, 3 steps) to 9.6 min (160 atoms, 16 k-points, 7 steps) on 16 vCPUs (AMD EPYC), summing to 18 min.", "r²SCAN+U single point, 7 runs: from 7 s (10 atoms, 135 k-points) to 1.8 min (10 atoms, 1,500 k-points) on 4 vCPUs (AMD EPYC), summing to 3.4 min.", "r²SCAN+U single point, 9 runs: from 16 s (40 atoms, 15 k-points, cell with vacuum) to 5.0 min (80 atoms, 50 k-points, cell with vacuum) on 16 vCPUs, summing to 17 min.", "r²SCAN+U single point with band energies, 3 runs (cell with vacuum): from 54 s (50 atoms, 20 k-points, bands at 28 k-points) to 7.8 min (160 atoms, 25 k-points, bands at 14 k-points) on 16 vCPUs (AMD EPYC), summing to 9.7 min.", "r²SCAN+U single point with band energies (10 atoms, 80 k-points, bands at 1 k-point): 5 s on 4 vCPUs (AMD EPYC).", "HSE06 single point with band energies (10 atoms, 80 k-points, bands at 2 k-points): 14 s on 16 vCPUs (Intel Xeon).", "HSE06 single point, 2 runs (cell with vacuum): 3.0 min (30 atoms, 9 k-points) and 9.7 min (40 atoms, 6 k-points) on 16 vCPUs (Intel Xeon).", "HSE06 single point, out of memory (100 atoms, 4 k-points, cell with vacuum): 57 s on 16 vCPUs (AMD EPYC).", "Together these used 18 vCPU-hours.", "These runs were for 4 cuts of its faces together."]}}